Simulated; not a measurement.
{"formula": "NaLaCd2O4", "space_group": "I4/mmm", "property": "refractive index and optical absorption", "method": {"name": "r²SCAN by independent particles, moved to HSE06's gap, without excitons, local fields, phonons or spin–orbit coupling", "program": "dft", "known_error": "In our tests on 54 crystals with direct gaps over 1.2 eV, it missed the refractive index measured below the gap by 3% on average, while Abbe numbers were about a quarter too high, and absorption near the edge was often only half the measured."}, "notes": ["r²SCAN misplaces the f levels of La, so the transitions from or to them are unreliable.", "The onsets share the error of HSE06's gap. In our tests on 31 oxides and halides of Zn, Cd, Ga, In, Ge, Sn or Sb, HSE06's gap was nearly always narrower than the measured one, by 0.55 eV on average.", "The remaining notes are on the crystal's structure and ground state.", "The gap of an oxide of Zn, Cd, In or tetravalent Sn in r²SCAN is often half the real one."], "caution": "Some of these results are doubtful; see the notes after them.", "structure": {"cell": {"a": 4.807, "c": 9.693}, "sites": [["Na", "2a", 0, 0, 0], ["La", "2b", 0, 0, 0.5], ["Cd", "4d", 0, 0.5, 0.25], ["O", "4c", 0, 0.5, 0], ["O", "4e", 0, 0, 0.2489]], "relaxed_in": "r²SCAN", "starting_structure": "a calculated one from the Alexandria database"}, "values": {"refractive_index_at_long_wavelengths": 2.1, "electronic_permittivity": 4.42, "refractive_index_at_589_nm": 2.2, "refractive_index_at_589_nm_by_polarisation": {"across c": 2.19, "along c": 2.21}, "birefringence_at_long_wavelengths": 0.004, "birefringence_at_589_nm": 0.015, "abbe_number": null, "onset_of_direct_absorption_at_1_per_μm_eV": 2.69, "onset_above_band_gap_eV": 1.01, "onset_of_direct_absorption_at_10_per_μm_eV": 3.83, "direct_absorption_at_589_nm_per_μm": 0.095, "efficiency_of_an_ideal_solar_cell_0.5_μm_thick_by_direct_absorption_percent": 6.4}, "ground_state": {"method": "r²SCAN", "program": "dft", "energy_above_hull_meV_per_atom": 34, "magnetic_order": "none"}, "notes_on_the_results": {"notes": ["Every transition is moved up by 0.95 eV, which makes the least direct gap 1.94 eV, as in HSE06. The band gap in HSE06 is 1.67 eV, and without phonons nothing is absorbed between the two.", "The transition across r²SCAN's least direct gap, at Γ, is weak: its Kane energy 2|p|²/m is 0.07 eV, as a mean over polarisations (0.10 across c and 0.00 along c). That is summed over the 2 transitions within about 0.03 eV of the lowest. The first transition at that point whose mean Kane energy is 1 eV or more lies 0.69 eV higher.", "Direct absorption that is under 1 per μm, but can still matter in a thick piece, begins at the least direct gap of 1.94 eV.", "Some polarisation reaches 1 per μm at 2.64 eV, and at 2.81 eV all of them do, a spread of 0.17 eV. By axis, it is first reached at 2.81 eV across c and 2.64 eV along c.", "Up to 9 eV, the mean ε₂, smoothed by 0.1 eV, has peaks of 3.4 at 6.4 eV and 5.7 at 8.1 eV.", "Light of 589 nm lies above the direct gap, so the index there is the real part of a complex one, which we haven't tested and which can change fast with the wavelength. The mean index rises by 0.0981 from 656 to 486 nm, for an Abbe number of 12.2, which doesn't count, since the crystal absorbs at or near those wavelengths.", "Sunlight (AM1.5G) offers 23.2 mA/cm² above the band gap of 1.67 eV, of which a film 500 nm thick on a mirror, with no reflection at its front, absorbs 5.2 by direct transitions. With only the radiative loss of a perfect absorber with that gap, a film's efficiency would be 6.4%."]}, "run_times": {"this_property": ["HSE06 single point with band energies (8 atoms, 147 k-points, bands at 6 k-points): 19 s on 16 vCPUs (Intel Xeon).", "r²SCAN single point with independent-particle optics (8 atoms, 288 k-points, 144-point k-mesh for the optics, 79 bands, k·p interpolation between the k-points): 50 s on 4 vCPUs (Intel Xeon).", "r²SCAN single point with independent-particle optics (8 atoms, 288 k-points, 1 k-point for the optics, 23 empty bands): 15 s on 4 vCPUs (Intel Xeon).", "Together these used 9.4 vCPU-minutes."]}}